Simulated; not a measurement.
{"formula": "SrGeSe2", "space_group": "C2/c", "property": "effective masses", "method": {"name": "r²SCAN+rVV10 without spin–orbit coupling or phonons, as the bare bands' conductivity masses, averaged over each edge's carriers at 300 K", "program": "The DFT code and BoltzTraP2 26.3.1", "known_error": "In our tests against HSE06 with spin–orbit coupling, r²SCAN's mean masses were 8% off for the electrons of 12 semiconductors and 13% off for the holes of nine, which were mostly too light."}, "notes": ["A carrier's mass is the harmonic mean over directions.", "The distance to the next band is the least at one k-point, among the states within 0.1 eV of the edge.", "Coordinates of k are in the reciprocal axes of the conventional cell.", "The remaining notes are on the crystal's structure and ground state.", "The gap in r²SCAN+rVV10 is typically 20 to 30% too narrow, by our tests."], "values": {"electron_mass_mₑ": 0.38, "electron_masses_by_direction_mₑ": {"at 7° from a": 0.25, "along b": 0.28, "at 7° from the normal to the ab plane": 3.0}, "electron_density_of_states_mass_mₑ": 0.91, "effective_density_of_conduction_states_at_300_K_per_cm3": 2.2e+19, "conduction_bottom_at": "near k = (0.96, 0, −0.58)", "distance_to_the_next_conduction_band_eV": 0.0, "hole_mass_mₑ": 0.91, "hole_masses_by_direction_mₑ": {"along b": 0.61, "at 6° from a": 0.75, "at 6° from the normal to the ab plane": 3.2}, "hole_density_of_states_mass_mₑ": 1.3, "effective_density_of_valence_states_at_300_K_per_cm3": 3.7e+19, "valence_top_at": "zone-boundary point k = (0, 1, 0)", "distance_to_the_next_valence_band_eV": 0.28}, "structure": {"cell": {"a": 8.542, "b": 8.801, "c": 7.221, "beta": 123.76}, "sites": [["Sr", "4e", 0, 0.1305, 0.25], ["Ge", "4e", 0, 0.5868, 0.25], ["Se", "8f", 0.2224, 0.3998, 0.2384]], "relaxed_in": "r²SCAN+rVV10", "starting_structure": "a calculated one from the Alexandria database"}, "ground_state": {"method": "r²SCAN+rVV10", "program": "dft", "energy_above_hull_meV_per_atom": 87, "magnetic_order": "none"}, "notes_on_the_results": {"notes": ["The remaining notes are on the crystal's structure and ground state.", "Another structure of this formula, one from OQMD in space group Pmc2_1, lies 45 meV per atom below the crystal."]}, "run_times": {"this_property": ["r²SCAN+rVV10 single point with band energies, 5 runs (8 atoms, 45 k-points): from 7 s (bands at 72 k-points) to 15 s (bands at 263 k-points) on 16 vCPUs (AMD EPYC), summing to 57 s.", "r²SCAN+rVV10 single point with band energies, 2 runs (8 atoms, 45 k-points): 7 s (bands at 1 k-point) and 10 s (bands at 37 k-points) on 4 vCPUs (AMD EPYC).", "BoltzTraP2, band interpolation and Boltzmann transport (8 atoms, 4 bands, 587 irreducible k-points): 31 s on 4 vCPUs (AMD EPYC).", "Together these used 18 vCPU-minutes."]}}